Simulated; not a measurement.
{"property": "how strain changes a point defect's energies", "host": "B2 NiAl", "formula": "NiAl", "defect": "Pt on a site of Al", "symbol": "Pt_Al", "method": "Plane-wave PAW DFT, in a supercell of 128 sites with 6×6×6 k-points, Methfessel–Paxton smearing of 0.2 eV and the defect's own symmetry, at 0 K and without vibrations, dispersion or spin–orbit coupling. It started on that site and was rattled and relaxed, and no other site was searched. PBEsol relaxed the atoms to 0.005 eV/Å without strain, and to 0.01 at each strain of the series. r²SCAN and RPBE each moved the atoms again, without strain. Each method has its own lattice and elastic constants, and its cutoff's middle is 390 eV in PBEsol, 570 eV in r²SCAN and 390 eV in RPBE. Each relaxed cell was searched for lower electronic states of that symmetry. A strained one starts from the unstrained structure and magnetic order, so another form may come lower under strain. Dipoles come from the stress less the perfect supercell's, averaged over the defect's own symmetry.", "known_error": "On about 4×4×4 k-points the main method (PBEsol, or RPBE in Fe, Co and Ni) missed 63 measured volumes of solutes and vacancies in elemental metals by just over 25% of their mean size on average, with every clear sign right, which narrowly fails a mark that was set beforehand. It was worst in iron and for both vacancies that were checked, whose contractions came out about twice the measured ones. No compound was checked. The series' departures from straight lines depend on the k-mesh, and are unsure.", "definitions": "Strain and stress are positive in tension. The conventional cell's a lies along x and its b in the plane of x and y, and tensors are listed as xx, yy, zz, yz, xz and xy. The elastic dipole is minus the formation energy's slope in the strain, with the atoms' chemical potentials fixed. The relaxation volume is that energy's slope in the pressure, where 1 Å³ is 6.24 meV/GPa. It's the crystal's change of volume at a fixed number of sites. An atom's listed neighbours are only its nearest, and may leave out bonds that are over about a tenth longer. Under biaxial strain the crystal is a film on the named plane with a free face, and under uniaxial stress a bar along the named direction with free sides, both by linear elasticity.", "notes": [], "host_crystal": {"space_group": "Pm-3m", "a_b_c_Å": {"PBEsol": [2.862, 2.862, 2.862], "r²SCAN": [2.864, 2.864, 2.864], "RPBE": [2.916, 2.916, 2.916]}, "volume_per_atom_Å3": {"PBEsol": 11.72, "r²SCAN": 11.74, "RPBE": 12.4}, "bulk_modulus_GPa": {"PBEsol": 173, "r²SCAN": 176, "RPBE": 149}, "elastic_constants_in_PBEsol_GPa": {"C11": 225, "C12": 147, "C44": 128}}, "structure_in_PBEsol": {"point_group_within_0.04_Å": "m-3m", "in_words": "One Pt has 8 Ni at 2.60 Å and 6 Al at 2.77 Å, and lies on a site of Al, which in the perfect crystal has 8 neighbours at a mean 2.48 Å.", "nearest_atoms_Å": ["Pt 0.00 0.00 0.00", "Ni -1.50 -1.50 -1.50", "Ni -1.50 -1.50 1.50", "Ni 1.50 -1.50 -1.50", "Ni 1.50 -1.50 1.50", "Ni -1.50 1.50 -1.50", "Ni -1.50 1.50 1.50", "Ni 1.50 1.50 -1.50", "Ni 1.50 1.50 1.50", "Al 0.00 0.00 2.77", "Al 2.77 0.00 0.00", "Al 0.00 0.00 -2.77", "Al 0.00 2.77 0.00", "Al -2.77 0.00 0.00", "Al 0.00 -2.77 0.00"]}, "Bader_charges_and_volumes_in_PBEsol": "Pt -1.35 e and 19.4 Å³; the perfect host's Al +1.74 e and 6.2 Å³; the perfect host's Ni -1.74 e and 17.2 Å³", "elastic_dipole_eV": {"PBEsol": [2.7, 2.7, 2.7, 0.0, 0.0, 0.0], "r²SCAN": [3.0, 3.0, 3.0, 0.0, 0.0, 0.0], "RPBE": [2.7, 2.7, 2.7, 0.0, 0.0, 0.0]}, "relaxation_volume_Å3": {"PBEsol": 2.5, "r²SCAN": 2.7, "RPBE": 2.9}, "slopes_of_the_formation_energy": {"meV_per_%_of_biaxial_strain": {"(0 0 1)": {"PBEsol": -19, "r²SCAN": -22, "RPBE": -19}}, "meV_per_%_of_strain_under_uniaxial_stress": {"[1 0 0]": {"PBEsol": -6, "r²SCAN": -7, "RPBE": -6}}}, "agreement_of_the_methods": "Each of the defect's volumes and slopes has 3 methods. Of the 2 that aren't close to zero, they agree on every sign, and their range is a median 15% of the largest size.", "series_in_PBEsol": {"hydrostatic_pressure": {"volume_change_%": [-1.5, 0.0, 1.5], "pressure_GPa": [2.68, 0.0, -2.5], "defect": {"change_in_formation_energy_meV": [42, 0, -38], "mean_distance_from_Pt_to_its_8_nearest_Ni_Å": [2.59, 2.603, 2.616]}}, "biaxial_strain_on_(0 0 1)": {"strain_%": [-2.0, -1.0, 0.0, 1.0, 2.0], "stress_GPa": [-3.42, -1.75, 0.0, 1.86, 3.87], "volume_change_per_unit_strain": 0.69, "defect": {"change_in_formation_energy_meV": [-23, 3, 0, -34, -94], "mean_distance_from_Pt_to_its_8_nearest_Ni_Å": [2.588, 2.597, 2.603, 2.611, 2.618]}}, "uniaxial_stress_along_[1 0 0]": {"strain_%": [-1.0, 0.0, 1.0], "stress_GPa": [-1.16, 0.0, 1.02], "volume_change_per_unit_strain": 0.21, "defect": {"change_in_formation_energy_meV": [0, 0, -11], "mean_distance_from_Pt_to_its_8_nearest_Ni_Å": [2.603, 2.603, 2.605]}}}, "run_times": ["PBEsol relaxation, in the DFT code (128 atoms): 34 s on 32 vCPUs (Intel Xeon).", "PBEsol relaxation and search for lower states of the perfect supercell, in the DFT code (128 atoms): 56 s on 32 vCPUs (AMD EPYC).", "PBEsol relaxation and search for lower states, in the DFT code (128 atoms): 115 s on 32 vCPUs (Intel Xeon).", "PBEsol relaxations and searches for lower states under strain of the perfect supercell, in the DFT code, 3 runs (128 atoms): 116 to 393 s each on 32 vCPUs (AMD EPYC).", "PBEsol relaxations and searches for lower states under strain, in the DFT code, 3 runs (128 atoms): 191 to 552 s each on 32 vCPUs (AMD EPYC, Intel Xeon).", "r²SCAN relaxation and search for lower states of the perfect supercell, in the DFT code (128 atoms): 123 s on 32 vCPUs (AMD EPYC).", "r²SCAN relaxation and search for lower states, in the DFT code (128 atoms): 415 s on 32 vCPUs (Intel Xeon).", "RPBE relaxation and search for lower states of the perfect supercell, in the DFT code (128 atoms): 76 s on 32 vCPUs (AMD EPYC).", "RPBE relaxation and search for lower states, in the DFT code (128 atoms): 117 s on 32 vCPUs (Intel Xeon)."]}